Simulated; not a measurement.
{"formula": "Fe2TiSi", "space_group": "P4/mmm", "property": "electric field gradients and quadrupole couplings", "method": {"name": "r²SCAN", "program": "dft", "known_error": "In our tests on 74 crystals, 83 quadrupole couplings of various elements lay typically 10% from the measured ones, and within 25% four times in five, though small ones can be far off."}, "notes": ["The gradients are for atoms at rest. Vzz is the tensor's principal value of largest size. A coupling is the size of eQVzz/h, for the isotope's tabulated quadrupole moment Q (Stone, IAEA, INDC(NDS)-0833, 2021).", "The remaining notes are on the crystal's structure and ground state.", "r²SCAN puts the magnetic metals Cr, Fe and Co too low in energy beside many of their compounds, so one that has been made can seem unstable, most of all where that element is among its competing phases."], "caution": "Some of these results are doubtful; see the notes after them.", "values": {"sites": {"Fe": {"Vzz_1e21_V_per_m2": -2.05, "asymmetry": 0.95}, "Ti": {"Vzz_1e21_V_per_m2": -2.31, "asymmetry": 0.0, "Vzz_axis": "along c", "isotope": "49Ti", "quadrupole_coupling_size_MHz": 13.8, "highest_NQR_line_MHz": 2.96}, "Si": {"Vzz_1e21_V_per_m2": 2.8, "asymmetry": 0.0}}}, "structure": {"cell": {"a": 3.951, "c": 2.893}, "sites": [["Fe", "2e", 0, 0.5, 0.5], ["Ti", "1a", 0, 0, 0], ["Si", "1c", 0.5, 0.5, 0]], "relaxed_in": "r²SCAN", "starting_structure": "a calculated one from the Open Quantum Materials Database"}, "ground_state": {"method": "r²SCAN", "program": "dft", "energy_above_hull_meV_per_atom": 114, "magnetic_order": "none"}, "notes_on_the_results": {"notes": ["At Fe and Si, a coarser mesh of k-points may change the gradient by up to a quarter, or by 0.04 × 10²¹ V/m² where it is small.", "Where the asymmetry is near 1, Vzz's sign and axis say little.", "The remaining notes are on the crystal's structure and ground state.", "The crystal lies 114 meV per atom above another structure of this formula, one from the Materials Project in space group Fm-3m.", "The ground state's bands, in r²SCAN, touch or overlap only slightly, and that functional can close a real gap."]}, "run_times": {"this_property": ["r²SCAN single point with electric field gradients (4 atoms, 21,168 k-points): 19 s on 16 vCPUs (Intel Xeon).", "r²SCAN single point with electric field gradients (4 atoms, 8,550 k-points): 30 s on 4 vCPUs (Intel Xeon).", "Together these used 7.1 vCPU-minutes."]}}